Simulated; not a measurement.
{"formula": "EuRhGe3", "space_group": "I4mm", "property": "relaxed structure and formation energy", "method": {"name": "r²SCAN", "program": "dft", "known_error": "On alloys and other crystals with few anions or none in our tests, it missed measured formation enthalpies by 0.05 eV per atom and volumes by 1.5% on average. Its competing phases and elements may have used one too. Put on one zero, their energies agreed within 0.13 meV per atom in nine of ten, but about one magnetic run in fifty ended in another state."}, "notes": ["A learned potential took the relaxation's first steps, and DFT finished it. No distortion of lower symmetry was looked for, except any that an order of spins or orbitals brings, so the crystal may be unstable against one.", "The hull is built from a list of measured and predicted phases of these elements, in the same method. Most of those were relaxed by a learned potential and then loosely by DFT, which in a few left the potential's cell as it was.", "In our tests the cohesive energies of 22 transition metals missed by 0.4 eV per atom on average, and a compound carries its elements' errors in proportion.", "The states at the Fermi level are averaged over about 0.1 eV.", "A label such as Ge1 counts that element's sites, in the structure's order.", "The formation energy is relative to distorted bcc Eu (antiferromagnetic in r²SCAN), fcc Rh and diamond Ge.", "Our list of phases has no other structure of this formula, so none was compared.", "r²SCAN puts Eu's filled 4f levels too high, which narrows the gap of a compound of divalent Eu or closes it, and its volume can be 5% too small.", "r²SCAN can choose the wrong magnetic order in a metal."], "structure": {"cell": {"a": 4.408, "c": 10.053}, "sites": [["Eu", "2a", 0, 0, 0], ["Rh", "2a", 0, 0, 0.3462], ["Ge", "2a", 0, 0, 0.5842], ["Ge", "4b", 0, 0.5, 0.2424]], "relaxed_in": "r²SCAN", "before_relaxation": {"source": "a calculated one from the Materials Project", "space_group": "I4mm", "cell": {"a": 4.41, "c": 10.07}, "sites": [["Eu", "2a", 0, 0, 0], ["Rh", "2a", 0, 0, 0.3468], ["Ge", "2a", 0, 0, 0.5846], ["Ge", "4b", 0, 0.5, 0.2423]]}}, "values": {"formation_energy_eV_per_atom": -0.667, "energy_above_hull_meV_per_atom": 0, "cohesive_energy_eV_per_atom": 4.52, "band_gap_eV": 0.0, "states_at_fermi_level_per_eV_per_atom": 0.48, "unenhanced_sommerfeld_coefficient_mJ_per_K2_per_mol_of_atoms": 1.12, "density_g_per_cm3": 8.04, "volume_Å3_per_atom": 19.53, "magnetic_order": "antiferromagnetic", "kind_of_order_is_decided_in_this_method": true, "net_moment_μB_per_formula_unit": 0.0, "dimensions_of_bonding": 3, "is_polar": true, "nearest_neighbours_Å": {"Rh–Ge": 2.39, "Eu–Ge": 3.23}, "neighbours": {"Eu": "12 Ge (4 at 3.23, 4 at 3.29 and 4 at 3.40 Å) and 5 Rh at 3.48 Å", "Rh": "5 Ge (1 at 2.39 and 4 at 2.44 Å) and 5 Eu at 3.48 Å", "Ge1": "1 Rh at 2.39 Å, 4 Ge at 2.72 Å and 4 Eu at 3.23 Å", "Ge2": "2 Rh at 2.44 Å (129° apart), 2 Ge at 2.72 Å and 4 Eu (2 at 3.29 and 2 at 3.40 Å) [4 more Ge at 3.12 Å]"}, "lowest_mixture_of_other_formulas": [{"formula": "Eu2Rh3Ge5", "space_group": "C2/c", "share_of_atoms": 0.667, "formation_energy_eV_per_atom": -0.769, "structure_is_by_analogy": true}, {"formula": "EuGe2", "space_group": "P-3m1", "share_of_atoms": 0.2, "formation_energy_eV_per_atom": -0.608, "structure_is_from": "the Materials Project"}, {"formula": "Ge", "share_of_atoms": 0.133}], "energy_above_that_mixture_meV_per_atom": -33}, "measured": ["The measured magnetic order is antiferromagnetic, by susceptibility and heat capacity, on a single crystal, at low temperature (Bednarchuk and Kaczorowski, Acta Physica Polonica A, 2015).", "The measured Néel temperature is 11.3 K, by susceptibility and heat capacity, on a single crystal (Bednarchuk and Kaczorowski, Acta Physica Polonica A, 2015).", "The measured direction of the moments is in the basal plane, from the magnetic susceptibility, on a single crystal (Bednarchuk and Kaczorowski, Acta Physica Polonica A, 2015).", "The measured Weiss temperature is −11 K, along c, with the field along [001], from the magnetic susceptibility, on a single crystal (Maurya et al., arXiv:1503.00936, 2015).", "The measured Weiss temperature is −7 K, in the basal plane, with the field along [100], from the magnetic susceptibility, on a single crystal (Maurya et al., arXiv:1503.00936, 2015).", "The measured hyperfine field of its Eu atoms is 29.8 T, at 4.2 K, by Mössbauer spectroscopy (Maurya et al., arXiv:1503.00936, 2015).", "A real order can be non-collinear, or repeat over a longer distance than any of the few arrangements that are calculated."], "notes_on_the_results": {"notes": ["The relaxed crystal is itself among the listed phases, one from the Materials Project, and the Materials Project or the COD lists a sample in its space group."]}, "run_times": {"relaxation_and_ground_state": ["r²SCAN single point, 6 runs (spin-polarised): from 10 s (5 atoms, 5×5×5 k-mesh) to 35 s (10 atoms, 256 k-points, light settings) on 4 vCPUs (AMD EPYC), summing to 2.2 min.", "r²SCAN single point, 2 runs (10 atoms, spin-polarised): 12 s (256 k-points, light settings) and 33 s (512 k-points) on 16 vCPUs (AMD EPYC).", "r²SCAN relaxation (5 atoms, 400 k-points, spin-polarised, 5 steps): 30 s on 4 vCPUs (AMD EPYC).", "r²SCAN single point with band energies (10 atoms, 512 k-points, bands at 314 k-points, spin-polarised): 55 s on 16 vCPUs (AMD EPYC).", "Together these used 38 vCPU-minutes."]}}